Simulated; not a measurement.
{"formula": "C8H8INO4S", "space_group": "P-1", "property": "orbital make-up of the electronic states", "method": {"name": "r²SCAN+rVV10, with Löwdin's projections of the states", "program": "our DFT code", "known_error": "In our tests on 61 crystals, our DFT code and VASP agreed within 0.05 eV on a centre and 1 point on a share nine times in ten, but another choice of orbitals often changes a share by 10 to 60% of itself, and typically moves a centre by 0.1 eV, or by 0.3 for an early metal's d and 0.7 for a metal's p."}, "notes": ["Our DFT code projects the states on free atoms' orbitals, made orthogonal by Löwdin's method, and our own script averages over energy, so counts and shares are approximate.", "A shell's centre is the mean energy of the middle 80% of its filled states, over all its element's atoms, and its marks are the means around their 10% and 90% points. Its count includes its share of the bonds, so a formally empty shell has one too.", "Energies are from the valence-band top, and states are counted down to −12 eV. A shell may have gaps between its marks, so its centre is a mean and needn't be a level. Weight in a distant band can pull a mark far out, and the centre too.", "The shares of the highest filled and the lowest empty state are means over any states that are degenerate with them. Those within 0.3 eV can differ, since a flatter band nearby can outweigh that state.", "The rest of the states lies in shells that aren't named, such as most elements' outer s, or in no orbital, as between the atoms.", "These states are calculated without spin–orbit coupling, which would split I 5p.", "The remaining notes are on the crystal's structure and ground state.", "In a crystal of molecules, the gap in r²SCAN+rVV10 was typically 35 to 45% narrower than by G₀W₀ in our tests."], "caution": "Some of these results are doubtful; see the notes after them.", "values": {"filled_shells": {"C 2p": {"electrons_per_atom": 2.7, "centre_eV": -4.78, "lower_mark_eV": -9.3, "upper_mark_eV": -1.0}, "H 1s": {"electrons_per_atom": 0.6, "centre_eV": -5.88, "lower_mark_eV": -10.0, "upper_mark_eV": -2.9}, "O 2p": {"electrons_per_atom": 4.7, "centre_eV": -3.81, "lower_mark_eV": -7.9, "upper_mark_eV": -1.6}, "N 2p": {"electrons_per_atom": 3.9, "centre_eV": -4.72, "lower_mark_eV": -9.8, "upper_mark_eV": -0.5}, "S 3p": {"electrons_per_atom": 1.6, "centre_eV": -7.17, "lower_mark_eV": -10.4, "upper_mark_eV": -4.1}, "I 5p": {"electrons_per_atom": 4.9, "centre_eV": -1.22, "lower_mark_eV": -4.2, "upper_mark_eV": -0.1}}, "shares_within_0.3_eV_of_the_valence_band_top_percent": {"I 5p": 56, "C 2p": 40, "O 2p": 2, "N 2p": 1, "the rest": 1}, "shares_within_0.3_eV_of_the_conduction_band_bottom_percent": {"C 2p": 62, "I 5p": 14, "S 3p": 3, "O 2p": 3, "H 1s": 2, "N 2p": 1, "the rest": 16}, "shares_of_the_highest_filled_state_percent": {"I 5p": 56, "C 2p": 42, "O 2p": 1, "the rest": 1}, "shares_of_the_lowest_empty_state_percent": {"C 2p": 66, "I 5p": 12, "S 3p": 3, "O 2p": 2, "H 1s": 2, "N 2p": 1, "the rest": 15}}, "structure": {"cell": {"a": 5.474, "b": 7.95, "c": 11.859, "alpha": 82.61, "beta": 84.59, "gamma": 89.27}, "sites": [["C", "2i", 0.0028, 0.1203, 0.1439], ["C", "2i", 0.0473, 0.2155, 0.7556], ["C", "2i", 0.1402, 0.8297, 0.1578], ["C", "2i", 0.1421, 0.204, 0.4217], ["C", "2i", 0.1656, 0.9978, 0.1088], ["C", "2i", 0.1882, 0.9248, 0.7724], ["C", "2i", 0.2122, 0.0917, 0.722], ["C", "2i", 0.2688, 0.3571, 0.3537], ["H", "2i", 0.024, 0.2509, 0.105], ["H", "2i", 0.1867, 0.9634, 0.4595], ["H", "2i", 0.1825, 0.5698, 0.4391], ["H", "2i", 0.3162, 0.8299, 0.7455], ["H", "2i", 0.3108, 0.0335, 0.0419], ["H", "2i", 0.2835, 0.3368, 0.2638], ["H", "2i", 0.3596, 0.1283, 0.6564], ["H", "2i", 0.4552, 0.3622, 0.3783], ["O", "2i", 0.0617, 0.792, 0.5253], ["O", "2i", 0.1304, 0.5376, 0.7714], ["O", "2i", 0.2746, 0.0664, 0.4162], ["O", "2i", 0.2962, 0.4125, 0.5987], ["N", "2i", 0.1537, 0.518, 0.3674], ["S", "2i", 0.1, 0.4259, 0.6875], ["I", "2i", 0.3932, 0.6571, 0.0934]], "relaxed_in": "r²SCAN+rVV10", "starting_structure": "a measured one from the Crystallography Open Database"}, "ground_state": {"method": "r²SCAN+rVV10", "program": "our DFT code", "energy_above_hull_meV_per_atom": 259, "magnetic_order": "none"}, "notes_on_the_results": {"notes": ["What a shell has below the lowest energy that is counted, as in the 2s bands of N, O and F, is left out, so its count can be short. That limit may run through a band here, so the marks and centres of S 3p may depend on it.", "The remaining notes are on the crystal's structure and ground state.", "Its volume ends 6% smaller than in the measured structure from which it began. The calculation leaves out thermal and zero-point expansion."]}, "run_times": {"this_property": ["Our DFT code, r²SCAN+rVV10 single point with density of states (46 atoms, 60 k-points, 350-point k-mesh for the density of states): 89 s on 16 vCPUs (AMD EPYC)."]}}